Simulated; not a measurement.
{"material": "amorphous SiO₂/largely crystalline HfO₂ with an oxide layer of 50% Ge and 50% Y", "family": "dipole layers between amorphous silica and largely crystalline hafnia", "design": {"dopant": "Y", "codopant": "Ge", "share": 50}, "added_cations_1e14_per_cm2": {"Ge": 3.63, "Y": 3.63}, "method": "Learned potentials made this structure. NEP89 quenched the two films, and PET-MAD relaxed them, and then, with every mass set to 25 u, melted the middle of the stack at 5000 K, held it at 3200 K for 4.5 ps, cooled it to 1400 K in 9 ps and then to 100 K, and relaxed it. r²SCAN at 500 eV (PAW, Γ point, dipole correction) then relaxed it for up to 12 steps, towards 0.12 eV/Å. Atoms tagged 0 stayed where the potentials put them, and those tagged 2 moved as one body. The undoped stacks' and crystalline oxides' values were calculated beforehand in the DFT code, with the same PAW files. A threshold shift is the vacuum step of a blank, which is the same stack with a layer of HfO₂, less this stack's.", "check_against_measurements": "This method missed its check: for six elements, differences between mean shifts were 0.32 V off, where 0.25 was allowed and predicting no change gives 0.44. That supports a large change's direction, and not its size. The other quantities are unchecked. No measured shift was compared for Ge. Measured with Y alone, in other stacks: −0.14 V for 0.1 nm of its oxide, and −0.22 V for 0.7 nm (Zheng et al., IEEE Transactions on Electron Devices, 2022).", "limits": "There is no silicon channel, gate metal or fixed charge, and the layer was put at the interface by hand. The potentials have no explicit long-range electrostatics. PET-MAD's energies favour large dipoles more than r²SCAN's do, so it probably exaggerates differences between layers. The slab's free faces can set its gap. The melt's height is fixed by an assumed volume for each oxide, which the added thickness mostly repeats.", "note": "This is one small glass. Its step scatters from glass to glass by 0.6 to 1.2 V, depending on the layer, so only the mean of many is a prediction. A state's shares are as the DFT code divides it among the atoms, and another division would give other shares.", "zero_of_the_shifts": "The blank only adds HfO₂ to HfO₂, which should shift nothing, yet its vacuum step lies 0.26 ± 0.05 V from that of the stack with no layer, for an unknown cause. So the zero of these shifts is unsure by about that much, and those from the blank were mostly more negative than the measured ones. This layer's mean shift is negative from the blank and positive from the stack with no layer, so the calculation doesn't show which way it moves a threshold.", "threshold_shift_of_all_cells_V": {"mean": -0.162, "standard_error": 0.073, "cells": 127, "mean_from_the_stack_with_no_layer": 0.098}, "r2SCAN": {"vacuum_step_hafnia_less_silica_eV": -1.375, "slab_gap_eV": 4.186, "highest_filled_state_shares": {"O": 0.96, "Si": 0.03, "Hf": 0.0, "Y": 0.01, "Ge": 0.0}, "lowest_empty_state_shares": {"O": 0.56, "Si": 0.02, "Hf": 0.22, "Y": 0.09, "Ge": 0.12}, "threshold_shift_V": -0.454, "largest_force_left_eV_per_angstrom": 0.243, "dopants": {"Ge": {"effective_coordination_number": 4.13, "oxygen_bond_angstrom": 1.776, "share_of_its_oxygens_on_Si": 0.19, "share_of_its_oxygens_on_Hf": 0.62}, "Y": {"effective_coordination_number": 4.9, "oxygen_bond_angstrom": 2.264, "share_of_its_oxygens_on_Si": 0.52, "share_of_its_oxygens_on_Hf": 0.38}}, "Si_O_Si_bridges": 43, "oxygens_on_one_Si": 10, "O_O_bonds": 0}, "structure_from_the_learned_potentials": {"cell_angstrom": [10.5, 10.5, 29.0], "elements": "O O Si O O Si O O O O Si Si O Si O O Si Si Si O Si O O O Si Si O O O O Si Si O O O O Si O O O O O Si O Si Si O Si O O O O Si O O O O O O O O Si O Si Si Si O O Si O O O O O Hf O O O O O O Hf Hf Hf Hf O Hf Hf O O O O O O O Hf O Hf O O O O O O Hf O Hf Hf O O Hf O Hf O O O O O Hf Hf Hf O O Hf O O O Hf O O O Hf Hf O O Hf O O O O Hf Hf O O O O O Y Ge Ge O O Y O O O O Y O O O Ge Ge Y O O", "tags": "1001110011011110011100101001010001101000000101000011000101100111111101012112212121111221111122222121122112221122212211111111222211122122121122221111111111111111111111", "positions_angstrom": [[7.534, 5.999, 13.432], [4.109, 6.675, 7.319], [1.584, 4.051, 7.842], [8.529, 7.856, 11.956], [6.052, 6.486, 11.264], [1.986, 2.637, 10.502], [2.352, 7.379, 5.566], [8.678, 5.124, 7.459], [3.119, 1.63, 9.973], [8.827, 3.402, 9.552], [1.629, 8.667, 6.286], [7.552, 6.494, 11.874], [7.461, 3.63, 15.359], [1.629, 8.725, 9.5], [3.387, 1.596, 13.704], [1.655, 8.47, 7.913], [7.398, 9.168, 8.375], [2.222, 5.355, 14.92], [8.237, 9.389, 11.41], [3.466, 10.186, 15.386], [3.836, 0.393, 6.144], [2.869, 3.189, 7.374], [3.28, 4.22, 14.337], [0.127, 3.354, 7.678], [3.588, 3.092, 13.209], [7.943, 5.652, 6.095], [7.91, 9.407, 5.275], [1.367, 7.435, 10.382], [6.96, 10.434, 7.455], [3.059, 9.475, 9.71], [5.672, 6.67, 7.739], [6.789, 10.482, 5.834], [5.194, 10.15, 5.594], [0.521, 9.864, 9.886], [5.899, 1.506, 12.028], [5.534, 3.272, 6.5], [0.401, 0.311, 11.188], [0.074, 8.82, 5.798], [6.182, 8.06, 8.434], [6.534, 6.389, 6.408], [7.602, 4.289, 5.223], [2.514, 9.981, 5.892], [3.943, 3.288, 6.145], [5.262, 0.066, 10.065], [9.007, 8.393, 6.001], [5.504, 10.491, 11.676], [3.984, 0.674, 7.75], [2.973, 6.073, 6.313], [8.116, 2.613, 7.126], [3.692, 1.853, 5.39], [0.571, 1.859, 10.662], [1.768, 3.958, 9.521], [9.042, 3.619, 7.974], [3.614, 4.779, 5.491], [7.008, 1.477, 5.19], [3.769, 5.622, 10.529], [8.846, 6.849, 5.448], [2.646, 3.338, 11.877], [7.87, 3.29, 12.014], [8.65, 8.45, 7.599], [5.913, 5.393, 8.707], [3.836, 0.32, 9.32], [9.434, 10.408, 11.827], [8.971, 4.095, 11.022], [6.282, 3.03, 11.851], [5.302, 5.364, 10.256], [1.584, 0.238, 12.259], [5.749, 3.812, 10.571], [7.038, 2.917, 5.96], [7.968, 9.512, 9.829], [1.665, 5.462, 7.064], [6.816, 9.665, 12.115], [0.66, 6.092, 23.804], [9.719, 7.82, 18.212], [3.304, 4.369, 19.599], [8.3, 7.833, 21.795], [5.58, 0.838, 21.99], [9.551, 6.128, 20.205], [8.345, 2.582, 23.749], [4.223, 9.676, 20.112], [0.655, 2.592, 23.809], [5.61, 9.737, 18.566], [2.894, 7.943, 19.578], [0.466, 6.324, 17.566], [2.516, 8.299, 15.792], [0.653, 9.595, 23.81], [7.053, 4.333, 23.377], [8.279, 7.748, 19.686], [9.531, 9.56, 20.169], [1.775, 8.422, 17.747], [1.183, 0.916, 18.158], [6.113, 6.646, 16.185], [8.301, 4.331, 21.791], [8.345, 9.578, 23.755], [5.58, 4.338, 21.987], [1.802, 7.843, 23.381], [0.33, 0.84, 21.993], [2.799, 0.98, 19.605], [3.05, 7.849, 21.794], [4.135, 2.556, 20.175], [0.718, 7.373, 15.796], [8.3, 0.83, 21.797], [5.58, 7.841, 21.989], [9.18, 2.506, 20.128], [5.524, 6.28, 18.295], [0.328, 7.843, 21.994], [4.465, 2.588, 22.276], [7.051, 7.833, 23.38], [7.137, 5.921, 19.465], [6.255, 9.802, 16.474], [1.8, 0.843, 23.384], [8.35, 6.077, 23.75], [9.716, 2.587, 22.278], [10.169, 4.48, 18.175], [5.904, 2.586, 23.804], [3.096, 9.594, 23.754], [1.901, 3.032, 19.123], [5.338, 1.984, 15.888], [8.633, 4.395, 19.61], [0.229, 9.677, 18.498], [0.99, 2.831, 17.313], [9.705, 2.594, 16.323], [3.302, 6.53, 15.36], [8.18, 0.694, 19.704], [3.051, 4.341, 21.791], [3.101, 6.093, 23.745], [3.098, 2.596, 23.752], [9.718, 6.087, 22.278], [1.26, 5.782, 13.683], [1.711, 9.644, 19.936], [4.321, 6.24, 20.11], [9.714, 9.59, 22.281], [7.049, 0.833, 23.381], [7.007, 9.472, 20.015], [5.907, 6.086, 23.801], [4.468, 6.09, 22.272], [1.942, 6.12, 19.036], [0.33, 4.338, 21.993], [9.04, 0.272, 17.939], [2.489, 2.242, 16.227], [1.805, 4.34, 23.379], [4.463, 9.59, 22.279], [5.903, 9.586, 23.807], [3.051, 0.847, 21.797], [6.991, 8.021, 18.062], [8.376, 8.347, 15.224], [8.345, 5.58, 10.828], [5.986, 4.97, 14.725], [7.039, 8.22, 16.257], [8.752, 4.085, 16.515], [4.28, 9.863, 12.513], [4.357, 7.981, 18.111], [9.673, 6.886, 14.295], [7.706, 3.67, 17.916], [1.965, 8.91, 13.995], [4.491, 4.653, 18.01], [10.423, 4.35, 11.602], [7.311, 1.52, 16.599], [3.946, 0.526, 17.955], [6.557, 1.085, 18.605], [9.264, 5.7, 16.106], [2.857, 10.353, 13.434], [3.868, 1.193, 16.258], [1.744, 5.618, 11.358], [5.208, 3.603, 13.037], [1.478, 4.796, 16.288]]}, "structure_after_r2SCAN": {"cell_angstrom": [10.5, 10.5, 29.0], "elements": "O O Si O O Si O O O O Si Si O Si O O Si Si Si O Si O O O Si Si O O O O Si Si O O O O Si O O O O O Si O Si Si O Si O O O O Si O O O O O O O O Si O Si Si Si O O Si O O O O O Hf O O O O O O Hf Hf Hf Hf O Hf Hf O O O O O O O Hf O Hf O O O O O O Hf O Hf Hf O O Hf O Hf O O O O O Hf Hf Hf O O Hf O O O Hf O O O Hf Hf O O Hf O O O O Hf Hf O O O O O Y Ge Ge O O Y O O O O Y O O O Ge Ge Y O O", "tags": "1001110011011110011100101001010001101000000101000011000101100111111101012112212121111221111122222121122112221122212211111111222211122122121122221111111111111111111111", "positions_angstrom": [[7.499, 6.213, 13.413], [4.109, 6.675, 7.319], [1.584, 4.051, 7.842], [8.629, 7.941, 11.883], [6.135, 6.566, 11.179], [2.017, 2.691, 10.48], [2.352, 7.379, 5.566], [8.678, 5.124, 7.459], [3.139, 1.657, 9.979], [8.84, 3.446, 9.562], [1.629, 8.667, 6.286], [7.61, 6.59, 11.851], [7.216, 4.027, 15.234], [1.708, 8.769, 9.495], [3.484, 1.733, 13.627], [1.655, 8.47, 7.913], [7.398, 9.168, 8.375], [2.289, 5.555, 14.811], [8.286, 9.463, 11.372], [3.422, 10.443, 15.274], [3.836, 0.393, 6.144], [2.869, 3.189, 7.374], [3.304, 4.382, 14.2], [0.127, 3.354, 7.678], [3.665, 3.224, 13.122], [7.943, 5.652, 6.095], [7.91, 9.407, 5.275], [1.44, 7.481, 10.373], [6.96, 10.434, 7.455], [3.156, 9.49, 9.69], [5.672, 6.67, 7.739], [6.789, 10.482, 5.834], [5.194, 10.15, 5.594], [0.634, 9.916, 9.94], [6.06, 1.588, 12.108], [5.534, 3.272, 6.5], [0.446, 0.388, 11.211], [0.074, 8.82, 5.798], [6.182, 8.06, 8.434], [6.534, 6.389, 6.408], [7.602, 4.289, 5.223], [2.514, 9.981, 5.892], [3.943, 3.288, 6.145], [5.343, 0.224, 10.046], [9.007, 8.393, 6.001], [5.601, 10.615, 11.649], [3.984, 0.674, 7.75], [2.973, 6.073, 6.313], [8.116, 2.613, 7.126], [3.692, 1.853, 5.39], [0.611, 1.909, 10.64], [1.806, 4.003, 9.495], [9.042, 3.619, 7.974], [3.614, 4.779, 5.491], [7.008, 1.477, 5.19], [3.854, 5.606, 10.599], [8.846, 6.849, 5.448], [2.685, 3.407, 11.822], [7.98, 3.374, 12.073], [8.65, 8.45, 7.599], [5.913, 5.393, 8.707], [3.89, 0.368, 9.326], [9.458, 10.5, 11.797], [9.048, 4.146, 11.025], [6.392, 3.125, 11.886], [5.378, 5.384, 10.264], [1.525, 0.368, 12.394], [5.901, 3.853, 10.561], [7.038, 2.917, 5.96], [7.993, 9.573, 9.799], [1.665, 5.462, 7.064], [6.866, 9.715, 12.088], [0.786, 6.661, 23.508], [9.839, 8.312, 17.941], [3.436, 4.906, 19.282], [8.426, 8.402, 21.499], [5.706, 1.406, 21.694], [9.709, 6.703, 19.888], [8.471, 3.15, 23.454], [4.375, 10.164, 19.799], [0.781, 3.161, 23.513], [5.699, 10.254, 18.22], [3.053, 8.492, 19.284], [0.498, 6.7, 17.48], [2.793, 8.451, 15.714], [0.779, 10.163, 23.514], [7.179, 4.901, 23.081], [8.374, 8.349, 19.416], [9.636, 10.128, 19.892], [1.934, 8.996, 17.51], [1.155, 1.473, 18.115], [6.212, 7.126, 15.904], [8.426, 4.899, 21.496], [8.471, 10.147, 23.459], [5.706, 4.906, 21.691], [1.928, 8.412, 23.085], [0.456, 1.409, 21.697], [2.874, 1.536, 19.344], [3.176, 8.418, 21.498], [4.262, 3.104, 19.885], [0.979, 7.582, 15.691], [8.426, 1.398, 21.501], [5.706, 8.41, 21.693], [9.151, 3.082, 19.768], [5.772, 6.72, 18.07], [0.454, 8.411, 21.698], [4.59, 3.157, 21.98], [7.177, 8.402, 23.084], [7.175, 6.661, 19.546], [6.34, 10.202, 16.08], [1.926, 1.411, 23.088], [8.476, 6.646, 23.454], [9.842, 3.156, 21.982], [10.235, 4.917, 18.074], [6.03, 3.155, 23.508], [3.222, 10.163, 23.458], [2.049, 3.571, 18.792], [5.242, 2.346, 15.64], [8.657, 5.038, 19.388], [0.357, 10.146, 18.248], [0.873, 3.27, 17.144], [9.407, 3.114, 16.331], [3.516, 6.61, 15.189], [8.291, 1.243, 19.325], [3.177, 4.909, 21.495], [3.227, 6.661, 23.449], [3.224, 3.164, 23.457], [9.844, 6.655, 21.982], [1.321, 5.973, 13.582], [1.841, 10.143, 19.71], [4.449, 6.777, 19.808], [9.84, 10.158, 21.985], [7.175, 1.401, 23.085], [7.09, 10.055, 19.672], [6.033, 6.655, 23.505], [4.594, 6.658, 21.976], [2.075, 6.633, 18.768], [0.456, 4.906, 21.697], [9.142, 0.666, 17.608], [2.241, 2.461, 15.946], [1.931, 4.909, 23.083], [4.589, 10.159, 21.984], [6.029, 10.154, 23.512], [3.177, 1.415, 21.502], [7.124, 8.505, 17.756], [8.564, 8.764, 14.979], [8.442, 5.642, 10.866], [5.675, 5.408, 14.623], [7.176, 8.636, 15.947], [8.497, 4.637, 16.263], [4.337, 10.017, 12.422], [4.48, 8.43, 17.732], [9.867, 7.254, 14.137], [7.511, 5.004, 17.713], [2.283, 8.855, 13.839], [4.611, 5.185, 17.704], [10.521, 4.367, 11.549], [7.297, 1.793, 16.055], [3.964, 1.013, 17.696], [6.691, 1.593, 18.136], [9.381, 6.074, 15.856], [2.934, 10.45, 13.381], [3.74, 1.58, 15.96], [1.807, 5.675, 11.335], [5.264, 3.758, 12.971], [1.546, 5.06, 16.186]]}, "run_times": ["melt and quench of 2 cells with the learned potential PET-MAD, 64 runs (166 atoms): 2,985 to 5,822 s each on 4 vCPUs (AMD EPYC, Intel Xeon).", "r²SCAN relaxation, 128 runs (166 atoms): 103 to 894 s each on 16 vCPUs (AMD EPYC, Intel Xeon).", "HSE06 single point, 4 runs (166 atoms): 470 to 863 s each on 16 vCPUs (AMD EPYC, Intel Xeon)."]}